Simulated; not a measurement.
{"title": "an adsorbed WO₂ taking O from the terrace, and leaving as WO₃, on W(110) with 9 O on the cell's terrace", "sort": "a metal adatom's uptake of a ligand, and its desorption", "process": "chemical etching, by neutral molecules or atoms in a vacuum, with no ions, light or solvent", "equation": "*WO₂ + *O → WO₃(g)", "notation": "A star marks an atom or group that is bound to the metal, and (g) one molecule in the gas. The adatom is written with every ligand that touches it, whether or not that also touches the terrace.", "surface": "W(110), with one W adatom as *WO₂, and 9 further O on the terrace in each cell (8.0 per nm²). A learned potential relaxed 240 arrangements, and DFT 3 of the lowest that have just those ligands on the adatom, a further O near it and a whole terrace. The lowest that kept those ligands and the terrace in DFT began the search for paths. But the energies count from a form that r²SCAN+rVV10 puts about 0.64 eV lower. It came from a later check, which compared the minima that DFT had already met with any new ones that a learned potential proposed and DFT relaxed, with the further O at any distance. Another may be lower still.", "series": [{"series": "A metal's adatom takes a ligand from the terrace and desorbs (the element that it takes: O; the atoms of that element that it already has: 2; its other ligands, which are O atoms: 0; the atoms of that element on the cell's terrace: 9)", "what_changes": "the metal and its face", "here": "W on W(110)"}, {"series": "A metal's adatom takes a ligand from the terrace and desorbs (the metal and its face: W on W(110); the element that it takes: O; its other ligands, which are O atoms: 0; the atoms of that element on the cell's terrace: 9)", "what_changes": "the atoms of that element that it already has", "here": 2}, {"series": "A metal's adatom takes a ligand from the terrace and desorbs (the metal and its face: W on W(110); the element that it takes: O; the atoms of that element that it already has: 2; its other ligands, which are O atoms: 0)", "what_changes": "the atoms of that element on the cell's terrace", "here": 9}], "method": {"slab": "The slab was cut from the bulk crystal, with 4 atomic layers. The lowest 2 are held at the bulk's places. For this record DFT relaxed all but the 32 held atoms of the slab's 76 (W₆₅O₁₁), in a periodic cell of 10.95 by 10.95 Å at 109° (1.13 nm²) that is 22.5 Å high.", "dft": "Plane-wave PAW DFT, with a cutoff of 540 eV (around which the plane waves fade out), a 3×3 mesh of k-points centred on Γ, Gaussian smearing of 0.2 eV and a dipole correction. Each gas is one molecule in a box, at the same cutoff. Structures were converged on r²SCAN+rVV10's own forces, to 0.03 eV/Å unless a doubt says otherwise, by our optimiser, in which a learned potential only chooses the next point. Each energy is then a single point with a search for lower electronic states, magnetic ones included. The values in rev-vdW-DF2 and RPBE are such single points on r²SCAN+rVV10's structures, and not those methods' own minima or saddles. RPBE has no dispersion term, so can put a state that dispersion binds, as it does a large adsorbed molecule, far too high.", "search": "Paths were searched with the potential PET-MAD (PET-MAD-S 1.6, learned from r²SCAN without spin), with D3(BJ) added. From 4 choices of reacting atoms it relaxed 400 poses with the bonds half made, tried to climb from 22 of them to saddles, and drove the bonds from 40 other starts, and found 49 paths, repeats included. The choices were of these sorts: with O pulled along the terrace; with O pulled off the terrace. 4 of the lowest paths were then tried in DFT. Each saddle has a negative curvature in DFT, and was followed down on both sides. A lower path, or another reaction altogether, may exist. Beside those counts, a second search from 49 new starts, with another learned potential, offered DFT one further path. A further search with the first potential set a terrace's O down all around the group, and pulled it in from 6 places where it came to rest. That gave no path, or none that looked clearly better, for DFT to follow. The path from those searches leaves out a move of over 1 Å on the terrace. So a learned potential tried 266 hops, turns and uptakes, in search of a whole route, with any minima that the terrace's symmetry or an exchange of like atoms relates taken as one. DFT sized 2 routes, by a few steps of relaxation at new minima, and across the proposed modes of new saddles. DFT tried and failed to follow 1 route to a sound product. The record gives the best that DFT then followed, with each saddle converged and followed down on both sides. Not every saddle's vibrations were calculated, and at those without, only a few directions were tested for a second negative curvature.", "zero_point_terms": "They are harmonic, from the vibrations of 8 atoms at and around the reacting bonds, with all the others held.", "warnings": "The optimiser's points go through the program's interface for dynamics, which can warn of a trajectory's energy whenever the search jumps to an unrelated structure. A real change of electronic state at a given structure shows against its single point, and is then listed as a doubt."}, "known_errors": ["This sort of step hasn't been checked against measurements. In a related check of 14 measured bonds of H, O, Cl and I atoms to metals, r²SCAN+rVV10 overbound by a mean 12% (28% in the four with a halogen), where RPBE erred by 5%.", "In 25 such steps whose site and path were searched again, from other seeds and harder, the barrier moved by a mean 0.09 eV (16%). It fell by 0.1 to 0.2 eV in four, and rose by 0.1 to 0.5 eV in six. ", "Energies are electronic ones, extrapolated to no smearing, with no zero-point, thermal or entropy terms and no spin–orbit coupling. They hold for this slab and coverage, and the slab's size wasn't varied for this case.", "The adatom stands for one that a step edge, an ion or earlier etching has supplied, and the cost of making it isn't included. Real metals often etch through a thicker reacted layer, or as dimers and trimers, which weren't calculated."], "doubts": ["Some of these results are doubtful; see the notes after them."], "reacting_bonds": {"mechanism_searched": "The adatom binds one more O, which may also stay bound to the terrace. The path ends at the adsorbed WO₃, if that has a minimum, and the desorption is then given only as an energy.", "bonds_to_form": ["W65–O68"], "bonds_free_to_break_or_stay": ["W51–O68", "W55–O68", "W56–O68"]}, "outcome": "Three saddles were found on the path. The step's largest rise is from the surface before the step to the products apart. The barrier's saddle is that of the approach across the terrace, with the new bond's atoms still 3.2 Å apart. At the path's end the new ligand is on 2 terrace atoms.", "values": [{"quantity": "barrier", "definition": "The energy of saddle 3 less that of the surface before the step. It's the path's largest rise from a minimum to a later saddle.", "eV": {"r²SCAN+rVV10": 1.3, "rev-vdW-DF2": 1.17, "RPBE": 1.13}, "agreement": "The slab's 2 methods with dispersion span 0.13 eV, or 10% of r²SCAN+rVV10's value.", "zero_point_term_to_add_eV": {"r²SCAN+rVV10": -0.06}}, {"quantity": "reverse barrier", "definition": "The energy of saddle 3 less that of the path's end. It's the largest such rise on the way back from the path's end, from a minimum that has the new bond, and before any clearly lower one that lacks it.", "eV": {"r²SCAN+rVV10": 0.69, "rev-vdW-DF2": 0.7, "RPBE": 0.75}, "agreement": "The slab's 2 methods with dispersion span 0.01 eV, or 1% of r²SCAN+rVV10's value.", "zero_point_term_to_add_eV": {"r²SCAN+rVV10": -0.02}}, {"quantity": "largest rise", "definition": "Each method's own largest rise from one state to a later one, between the reactants and the products, among the states that it calculated. In r²SCAN+rVV10 it's from the surface before the step to the products apart.", "eV": {"r²SCAN+rVV10": 6.19, "rev-vdW-DF2": 5.43, "RPBE": 3.88}, "agreement": "The slab's 2 methods with dispersion span 0.76 eV, or 12% of r²SCAN+rVV10's value.", "zero_point_term_to_add_eV": {"r²SCAN+rVV10": -0.05}}, {"quantity": "reaction energy", "definition": "The energy of the products apart less that of the surface before the step. It's negative where the step releases energy. The surface after is the lowest of 4 relaxed forms.", "eV": {"r²SCAN+rVV10": 6.19, "rev-vdW-DF2": 5.43, "RPBE": 3.88}, "agreement": "The slab's 2 methods with dispersion agree on the sign, and span 0.76 eV, or 12% of r²SCAN+rVV10's value. RPBE, without dispersion, has the same sign as r²SCAN+rVV10.", "zero_point_term_to_add_eV": {"r²SCAN+rVV10": -0.05}}, {"quantity": "reaction energy before anything leaves", "definition": "The energy of the path's end less that of the surface before the step. The path's end may not be the adsorbed product's lowest form.", "eV": {"r²SCAN+rVV10": 0.61, "rev-vdW-DF2": 0.47, "RPBE": 0.39}, "agreement": "The slab's 2 methods with dispersion agree on the sign, and span 0.14 eV, or 23% of r²SCAN+rVV10's value. RPBE, without dispersion, has the same sign as r²SCAN+rVV10.", "zero_point_term_to_add_eV": {"r²SCAN+rVV10": -0.04}}, {"quantity": "desorption energy of what leaves", "definition": "The energy of the products apart less that of the path's end. It includes the surface's relaxation afterwards, and no barrier to it was searched for. The path's end may not be the adsorbed product's lowest form.", "eV": {"r²SCAN+rVV10": 5.58, "rev-vdW-DF2": 4.96, "RPBE": 3.5}, "agreement": "The slab's 2 methods with dispersion agree on the sign, and span 0.62 eV, or 11% of r²SCAN+rVV10's value. RPBE, without dispersion, has the same sign as r²SCAN+rVV10.", "zero_point_term_to_add_eV": {"r²SCAN+rVV10": -0.01}}, {"quantity": "reaction energy to the lowest adsorbed product found", "definition": "The energy of the lowest adsorbed product found, less that of the surface before the step. It came from a later check, which compared the minima that DFT had already met with any new ones that a learned potential proposed and DFT relaxed. No path to it is given. In it the adatom is on 3 terrace atoms, and has O at 1.71 Å (clear of the terrace), O at 1.83 Å (on 1 terrace atom) and O at 1.92 Å (on 2 terrace atoms).", "eV": {"r²SCAN+rVV10": 0.44, "rev-vdW-DF2": 0.29, "RPBE": -0.01}, "agreement": "The slab's 2 methods with dispersion agree on the sign, and span 0.15 eV, or 34% of r²SCAN+rVV10's value."}, {"quantity": "desorption energy from the lowest adsorbed product found", "definition": "The energy of the products apart less that of this adsorbed product. No barrier to it was searched for.", "eV": {"r²SCAN+rVV10": 5.75, "rev-vdW-DF2": 5.14, "RPBE": 3.89}, "agreement": "The slab's 2 methods with dispersion agree on the sign, and span 0.61 eV, or 11% of r²SCAN+rVV10's value. RPBE, without dispersion, has the same sign as r²SCAN+rVV10."}], "rate_constants": {"about": "log₁₀ of rates in s⁻¹ over one saddle at one site, by harmonic transition-state theory. Each takes its method's energies, and r²SCAN+rVV10's quantum vibrations of the atoms that the zero-point terms cover, with those under 50 cm⁻¹ raised to that. The spread is that of the methods with dispersion. It isn't the whole error, since tunnelling, other paths, anharmonic motion and the other atoms' entropy are left out. None is given where a barrier is too low for the theory, or from a molecule that the method binds by under 3kT. They haven't been checked against measurements, and aren't rates of growth or etching.", "tables": [{"of": "From the surface before the step over saddle 3. The products lie above this saddle, so the whole step can be far slower.", "rates": [{"celsius": 25, "log10_per_second": {"r²SCAN+rVV10": -7.4, "rev-vdW-DF2": -5.2, "RPBE": -4.6}, "spread_in_decades": 2.2}, {"celsius": 250, "log10_per_second": {"r²SCAN+rVV10": 1.9, "rev-vdW-DF2": 3.2, "RPBE": 3.5}, "spread_in_decades": 1.3}, {"celsius": 600, "log10_per_second": {"r²SCAN+rVV10": 6.9, "rev-vdW-DF2": 7.7, "RPBE": 7.9}, "spread_in_decades": 0.8}]}, {"of": "Backwards from the path's end over saddle 3.", "rates": [{"celsius": 25, "log10_per_second": {"r²SCAN+rVV10": 1.5, "rev-vdW-DF2": 1.3, "RPBE": 0.5}, "spread_in_decades": 0.2}, {"celsius": 250, "log10_per_second": {"r²SCAN+rVV10": 6.5, "rev-vdW-DF2": 6.3, "RPBE": 5.9}, "spread_in_decades": 0.2}, {"celsius": 600, "log10_per_second": {"r²SCAN+rVV10": 9.1, "rev-vdW-DF2": 9.0, "RPBE": 8.8}, "spread_in_decades": 0.1}]}]}, "notes": ["In the surface after the step the other adsorbed O atoms are in the lowest arrangement that was relaxed for this record, so the energies to the gas include their rearranging."], "states": {"about": "All of these are r²SCAN+rVV10's, unless a key names another method. An atom's number is its place in the cell, and a bonded neighbour is any atom within about 1.3 times the sum of the covalent radii, which at a saddle can be a mere contact. Energies count from the surface before the step, with any arriving gas far away. An imaginary wavenumber is from DFT's curvature along a direction that the optimiser's model gave, so its size is a lower limit. Atoms' moments are Hirshfeld's. Where a molecule has no bound empty level, its LUMO is a state of its box. A d band's centre is taken from 10 eV below the Fermi level to 5 eV above. The dipole is the whole cell's, and is positive where its positive end is on top.", "in_order": [{"state": "the surface before the step", "is": "a minimum", "energy_eV": 0.0, "lengths_Å": {"W65–O68": 3.66, "W51–O68": 2.03, "W55–O68": 2.0, "W56–O68": 2.03}, "bonded_neighbours_Å": {"W51": "O68 2.03, O74 2.12, 10 W at 2.63 to 3.25", "W55": "O68 2.00, O71 2.06, 10 W at 2.64 to 3.18", "W56": "O73 2.03, O68 2.03, O67 2.05, 9 W at 2.71 to 3.20", "W65": "O67 1.83, O66 1.89, W52 2.57, W53 2.57, W49 2.76, W56 2.86", "O68": "W55 2.00, W51 2.03, W56 2.03"}, "bader_charges_e": {"W51": 0.68, "W55": 0.71, "W56": 1.25, "W65": 1.06, "O68": -1.1}, "work_function_eV": 5.52, "d_band_centres_from_the_fermi_level_eV": {"W51": -0.52, "W55": -0.51, "W56": -0.38, "W65": -0.13}, "dipole_e_Å": -0.29}, {"state": "the path's start", "is": "a minimum", "energy_eV": 0.0, "lengths_Å": {"W65–O68": 3.66, "W51–O68": 2.03, "W55–O68": 2.0, "W56–O68": 2.03}}, {"state": "saddle 1", "is": "a saddle", "energy_eV": 0.58, "lengths_Å": {"W65–O68": 3.63, "W51–O68": 2.08, "W55–O68": 2.01, "W56–O68": 2.04}, "angles_deg": {"W51–O68–W65": 92, "W55–O68–W65": 142, "W56–O68–W65": 60}, "imaginary_wavenumber_per_cm": 191, "bonded_neighbours_Å": {"W51": "O68 2.08, O74 2.10, 10 W at 2.64 to 3.26", "W55": "O68 2.01, O71 2.06, 10 W at 2.64 to 3.19", "W56": "O73 2.03, O68 2.04, O67 2.12, 11 W at 2.71 to 3.41", "W65": "O67 1.83, O66 1.85, W52 2.48, W49 2.72, W53 2.74, W56 3.14", "O68": "W55 2.01, W56 2.04, W51 2.08"}, "bader_charges_e": {"W51": 0.67, "W55": 0.73, "W56": 1.14, "W65": 1.09, "O68": -1.12}, "work_function_eV": 5.31, "dipole_e_Å": -0.14}, {"state": "intermediate 1", "is": "a minimum", "energy_eV": 0.37, "lengths_Å": {"W65–O68": 3.67, "W51–O68": 2.11, "W55–O68": 2.01, "W56–O68": 2.05}, "other_bonds_since_the_reactants": "W53–O67 formed"}, {"state": "saddle 2", "is": "a saddle", "energy_eV": 0.51, "lengths_Å": {"W65–O68": 3.8, "W51–O68": 2.11, "W55–O68": 2.0, "W56–O68": 2.04}, "angles_deg": {"W51–O68–W65": 92, "W55–O68–W65": 145, "W56–O68–W65": 62}, "imaginary_wavenumber_per_cm": 85, "bonded_neighbours_Å": {"W51": "O74 2.09, O68 2.11, 10 W at 2.63 to 3.27", "W55": "O68 2.00, O71 2.05, 10 W at 2.65 to 3.18", "W56": "O73 2.04, O68 2.04, 11 W at 2.69 to 3.37", "W65": "O66 1.82, O67 1.82, W52 2.53, W49 2.65, W53 2.78, W56 3.37", "O68": "W55 2.00, W56 2.04, W51 2.11"}, "bader_charges_e": {"W51": 0.67, "W55": 0.77, "W56": 0.86, "W65": 1.13, "O68": -1.13}, "work_function_eV": 5.19, "dipole_e_Å": -0.07, "other_bonds_since_the_reactants": "W53–O67 formed, and W56–O67 parted"}, {"state": "intermediate 2", "is": "a minimum", "energy_eV": 0.48, "lengths_Å": {"W65–O68": 3.85, "W51–O68": 2.1, "W55–O68": 1.99, "W56–O68": 2.04}, "other_bonds_since_the_reactants": "W53–O67 formed, and W56–O67 parted"}, {"state": "saddle 3", "is": "a saddle", "energy_eV": 1.3, "lengths_Å": {"W65–O68": 3.23, "W51–O68": 2.04, "W55–O68": 2.65, "W56–O68": 2.03}, "angles_deg": {"W51–O68–W65": 123, "W55–O68–W65": 150, "W56–O68–W65": 83}, "imaginary_wavenumber_per_cm": 87, "bonded_neighbours_Å": {"W51": "O68 2.04, O74 2.06, 10 W at 2.57 to 3.33", "W55": "O71 2.01, 10 W at 2.64 to 3.18", "W56": "O73 2.02, O68 2.03, 10 W at 2.67 to 3.33", "W65": "O66 1.79, O67 1.83, W52 2.58, W49 2.62, W53 2.80", "O68": "W56 2.03, W51 2.04, W52 2.34"}, "bader_charges_e": {"W51": 0.7, "W55": 0.51, "W56": 0.74, "W65": 1.21, "O68": -1.16}, "moments_muB": {"cell": 0.34, "W51": -0.01, "W55": 0.0, "W56": 0.0, "W65": 0.34, "O68": 0.0}, "work_function_eV": 5.1, "dipole_e_Å": -0.01, "other_bonds_since_the_reactants": "W52–O68 and W53–O67 formed, and W56–W65 and W56–O67 parted"}, {"state": "the path's end", "is": "a minimum", "energy_eV": 0.61, "lengths_Å": {"W65–O68": 1.9, "W51–O68": 3.05, "W55–O68": 3.79, "W56–O68": 2.25}, "bonded_neighbours_Å": {"W51": "O74 2.05, 10 W at 2.62 to 3.19", "W55": "O71 2.01, 10 W at 2.62 to 3.21", "W56": "O73 2.06, O68 2.25, 11 W at 2.62 to 3.29", "W65": "O66 1.83, O67 1.83, O68 1.90, W53 2.57, W49 2.72, W52 2.75, W56 3.22", "O68": "W65 1.90, W52 2.23, W56 2.25"}, "bader_charges_e": {"W51": 0.43, "W55": 0.41, "W56": 0.61, "W65": 1.69, "O68": -1.16}, "work_function_eV": 5.18, "dipole_e_Å": -0.06, "other_bonds_since_the_reactants": "W52–O68 and W53–O67 formed, and W56–O67 parted"}, {"state": "the surface after the step", "is": "a minimum", "bonded_neighbours_Å": {"W51": "O75 2.04, 10 W at 2.63 to 3.20", "W55": "O74 2.04, O72 2.07, 10 W at 2.63 to 3.19", "W56": "O72 2.05, O71 2.07, 10 W at 2.63 to 3.19"}, "bader_charges_e": {"W51": 0.38, "W55": 0.65, "W56": 0.64}, "work_function_eV": 5.13, "dipole_e_Å": 0.0}, {"state": "the leaving gas", "is": "a molecule of WO₃", "lengths_Å": {"W65–O68": 1.72}, "bonded_neighbours_Å": {"W65": "O68 1.72, O67 1.72, O66 1.72", "O68": "W65 1.72"}, "bader_charges_e": {"W65": 2.62, "O68": -0.87}, "homo_lumo_gap_eV": {"r²SCAN+rVV10": 2.26}}]}, "structures": {"about": "Positions in Å of the reacting groups and the atoms that hold them, with the vacuum along +z. The minima and saddles are r²SCAN+rVV10's. The slab is periodic in its plane, so two bonded atoms may be printed a cell apart.", "the path's start": "W49 3.55 5.23 12.77; W51 5.34 0.10 12.72; W52 4.47 2.62 12.57; W53 6.32 5.23 12.58; W55 8.17 0.08 12.69; W56 7.29 2.59 13.20; W65 5.25 4.03 14.58; O66 3.71 5.12 14.75; O67 6.68 3.02 15.11; O68 6.79 0.77 13.96", "saddle 1": "W49 3.53 5.24 12.70; W51 5.35 0.10 12.75; W52 4.42 2.58 12.56; W53 6.27 5.22 12.69; W55 8.17 0.11 12.69; W56 7.28 2.64 13.04; W65 4.87 3.87 14.62; O66 3.51 5.11 14.73; O67 6.67 3.61 14.82; O68 6.84 0.88 13.97", "saddle 2": "W49 3.53 5.22 12.68; W51 5.34 0.08 12.75; W52 4.44 2.58 12.60; W53 6.30 5.24 12.71; W55 8.16 0.09 12.67; W56 7.23 2.61 12.85; W65 4.77 4.00 14.67; O66 3.30 5.07 14.78; O67 6.49 4.59 14.69; O68 6.86 0.92 13.94", "saddle 3": "W49 3.56 5.22 12.66; W51 5.28 -0.02 12.69; W52 4.52 2.57 12.71; W53 6.32 5.26 12.75; W55 8.15 0.11 12.67; W56 7.29 2.64 12.75; W65 4.72 4.13 14.75; O66 3.27 5.18 14.82; O67 6.32 5.02 14.79; O68 6.17 1.38 13.88", "the path's end": "W49 3.56 5.19 12.75; W51 5.32 0.01 12.64; W52 4.51 2.57 12.62; W53 6.38 5.33 12.67; W55 8.10 0.09 12.67; W56 7.23 2.56 12.81; W65 5.22 4.24 14.69; O66 3.59 5.05 14.86; O67 6.59 5.45 14.73; O68 5.73 2.41 14.48"}, "notes_on_the_results": {"doubts": ["The single point of intermediate 2 has a force of 0.35 eV/Å, where the run that made its structure had 0.02. That run had no spin, and the single point has moments.", "The single point of saddle 3 has a force of 0.18 eV/Å, where the run that made its structure had 0.02. That run had no spin, and the single point has moments."]}, "run_times": ["search for an adatom's site with the learned potential PET-MAD and D3(BJ), 2 runs (76 atoms): 501 to 565 s each on 16 vCPUs (AMD EPYC).", "r²SCAN+rVV10 relaxation, with the learned potential PET-MAD choosing the steps, 16 runs (72 to 76 atoms): 123 to 2,062 s each on 16 vCPUs (AMD EPYC, AMD EPYC 9755, Intel Xeon).", "r²SCAN+rVV10 single point, with a search for lower electronic states, 23 runs (72 to 76 atoms): 476 to 2,117 s each on 16 vCPUs (AMD EPYC, AMD EPYC 9755, Intel Xeon, Intel Xeon 6975P-C, Intel Xeon Platinum 8259CL).", "r²SCAN+rVV10 relaxations of a molecule in the DFT code, from several shapes and spins (4 atoms): 172 s on 8 vCPUs (AMD EPYC).", "starts for a second search with the learned potential PET-MAD and D3(BJ), 2 runs (76 atoms): 164 to 324 s each on 8 vCPUs (AMD EPYC, Intel Xeon).", "searches for saddles and their ends with a learned potential, and not DFT, 7 runs (76 atoms): 18 to 139 s each on one shared H100.", "single points on a second search's paths with the learned potential PET-MAD and D3(BJ), 2 runs (76 atoms): 45 to 88 s each on 4 vCPUs (AMD EPYC, Intel Xeon).", "search for the step's paths with the learned potential PET-MAD and D3(BJ), 2 runs (76 atoms): 592 to 819 s each on 16 vCPUs (Intel Xeon).", "r²SCAN+rVV10 search for saddles and their ends in the DFT code, with the learned potential PET-MAD choosing the steps, 3 runs (76 atoms): 4,339 to 13,327 s each on 16 vCPUs (AMD EPYC, AMD EPYC 9755, Intel Xeon 6975P-C).", "relaxations with the learned potential PET-MAD and D3(BJ) (72 atoms): 359 s on 8 vCPUs (AMD EPYC).", "r²SCAN+rVV10 relaxation of a molecule in the DFT code, with the learned potential PET-MAD choosing the steps, 2 runs (4 atoms): 25 to 35 s each on 8 vCPUs (AMD EPYC, Intel Xeon).", "r²SCAN+rVV10 single point of a molecule in the DFT code, with a search for lower electronic states, 2 runs (4 atoms): 40 to 48 s each on 8 vCPUs (Intel Xeon).", "rev-vdW-DF2 single point of a molecule in the DFT code, with a search for lower electronic states (4 atoms): 17 s on 8 vCPUs (AMD EPYC).", "RPBE single point of a molecule in the DFT code, with a search for lower electronic states (4 atoms): 9 s on 8 vCPUs (AMD EPYC).", "rev-vdW-DF2 single point, with a search for lower electronic states, 2 runs (76 atoms): 732 to 771 s each on 16 vCPUs (AMD EPYC 9755, Intel Xeon Platinum 8488C).", "RPBE single point, with a search for lower electronic states, 2 runs (76 atoms): 439 to 659 s each on 16 vCPUs (AMD EPYC 9755, Intel Xeon 6975P-C).", "rev-vdW-DF2 single points on 3 structures in the DFT code, with a search for lower electronic states (76 atoms): 2,096 s on 16 vCPUs (AMD EPYC 9755).", "RPBE single points on 3 structures in the DFT code, with a search for lower electronic states (76 atoms): 1,961 s on 16 vCPUs (AMD EPYC 9755).", "r²SCAN+rVV10 force constants by finite differences in the DFT code, 7 runs (72 to 76 atoms): 1,104 to 3,244 s each on 16 vCPUs (AMD EPYC, AMD EPYC 9755, Intel Xeon 6975P-C).", "r²SCAN+rVV10 force constants by finite differences in the DFT code (4 atoms): 63 s on 8 vCPUs (AMD EPYC).", "search for paths from an adatom's other sides with the learned potential PET-MAD and D3(BJ) (76 atoms): 722 s on 16 vCPUs (AMD EPYC).", "relaxations with a learned potential, and not DFT (76 atoms): 1 s on one shared H100.", "r²SCAN+rVV10 rough relaxation of a proposed saddle across its mode in the DFT code, with the learned potential PET-MAD choosing the steps, 7 runs (76 atoms): 149 to 333 s each on 16 vCPUs (AMD EPYC 9755).", "r²SCAN+rVV10 rough relaxation of a proposed minimum in the DFT code, with the learned potential PET-MAD choosing the steps, 5 runs (76 atoms): 144 to 309 s each on 16 vCPUs (AMD EPYC 9755).", "rev-vdW-DF2 single points on 5 structures in the DFT code, with a search for lower electronic states (76 atoms): 1,648 s on 32 vCPUs (AMD EPYC 9755).", "RPBE single points on 5 structures in the DFT code, with a search for lower electronic states (76 atoms): 1,773 s on 32 vCPUs (AMD EPYC 9755)."]}